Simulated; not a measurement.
{"series": "Permittivity and gap: anatase TiO₂ with 2 Al for Ti in 16 formula units, made neutral, in the lowest arrangement found, stress-free", "what_changes": "what makes it neutral", "about": "These values are gathered from the members' own records, and the series may have further members that aren't given here. A pair of members is compared in the methods that have both. The methods disagree on it if two put it in opposite orders, each by more than any stated margin, and it's otherwise too close to tell if one is within that margin. Signs are counted likewise. A percentage is null where the mean size is within the margin. Agreement between methods doesn't show that they're right.", "quantities": [{"quantity": "1000 over the mean static permittivity", "methods_and_checks": ["DFT in VASP at 0 K, in small ordered cells, from structures that the learned potential PET-MAD proposed. Each functional has its own relaxations. A ferroelectric cell's permittivity is that of one frozen domain. So a dopant or strain that makes it more polar can lower it here, and yet raise it at room temperature, by bringing the Curie point nearer. No such permittivity has a check against measurements. Of the checks against measurements that bear on such cells, r²SCAN+rVV10 passed 1 and missed 3, as the members' records say. It missed the check of changes with doping and alloying. A doped cell is one arrangement in one shape of cell, either of which can decide the sign of a change."], "members": [{"member": "1 Mo for Ti", "note": "As the cell repeats, its added Al and Mo atoms form endless sheets of sites under 4 Å apart.", "r²SCAN+rVV10": 26.4, "PBEsol": 24.7, "LDA": 28.1}, {"member": "1 O vacancy", "note": "Its own record lists a doubt.", "r²SCAN+rVV10": 27.6, "PBEsol": 25.4, "LDA": 29.5}], "agreement": {"margin": 0.4, "all methods": {"on_each_member's_sign": {"agree": 2, "disagree": 0}, "on_each_pair's_order": {"agree": 1, "disagree": 0}}, "PBEsol against r²SCAN+rVV10": {"on_each_member's_sign": {"agree": 2, "disagree": 0}, "on_each_pair's_order": {"agree": 1, "disagree": 0}, "mean_difference": -1.95, "mean_absolute_difference_as_percent_of_the_mean_size": 7.2, "mean_absolute_difference_in_changes_between_members_as_percent_of_their_mean_size": 41.7}, "LDA against r²SCAN+rVV10": {"on_each_member's_sign": {"agree": 2, "disagree": 0}, "on_each_pair's_order": {"agree": 1, "disagree": 0}, "mean_difference": 1.8, "mean_absolute_difference_as_percent_of_the_mean_size": 6.7, "mean_absolute_difference_in_changes_between_members_as_percent_of_their_mean_size": 16.7}}}, {"quantity": "the permittivity between fields of ±1 MV/cm along the most polarisable axis", "methods_and_checks": ["DFT in VASP at 0 K, in small ordered cells, from structures that the learned potential PET-MAD proposed. Each functional has its own relaxations. Of the checks against measurements that bear on such cells, r²SCAN+rVV10 passed none and missed 1, as the members' records say. A doped cell is one arrangement in one shape of cell, either of which can decide the sign of a change."], "members": [{"member": "1 Mo for Ti", "note": "As the cell repeats, its added Al and Mo atoms form endless sheets of sites under 4 Å apart.", "r²SCAN+rVV10": 43.7, "PBEsol": 47.1, "LDA": 40.6}, {"member": "1 O vacancy", "note": "Its own record lists a doubt.", "r²SCAN+rVV10": 50.5, "PBEsol": 56.1, "LDA": 45.7}], "agreement": {"margin": 1.4, "all methods": {"on_each_member's_sign": {"agree": 2, "disagree": 0}, "on_each_pair's_order": {"agree": 1, "disagree": 0}}, "PBEsol against r²SCAN+rVV10": {"on_each_member's_sign": {"agree": 2, "disagree": 0}, "on_each_pair's_order": {"agree": 1, "disagree": 0}, "mean_difference": 4.5, "mean_absolute_difference_as_percent_of_the_mean_size": 9.6, "mean_absolute_difference_in_changes_between_members_as_percent_of_their_mean_size": 32.4}, "LDA against r²SCAN+rVV10": {"on_each_member's_sign": {"agree": 2, "disagree": 0}, "on_each_pair's_order": {"agree": 1, "disagree": 0}, "mean_difference": -3.95, "mean_absolute_difference_as_percent_of_the_mean_size": 8.4, "mean_absolute_difference_in_changes_between_members_as_percent_of_their_mean_size": 25.0}}}, {"quantity": "the gap, in eV", "methods_and_checks": ["DFT in VASP at 0 K, in small ordered cells, from structures that the learned potential PET-MAD proposed. Each functional has its own relaxations, but for the hybrids and any G₀W₀, which are on the r²SCAN+rVV10 structures. Of the checks against measurements that bear on such cells, HSE06 passed 1 and missed none, as the members' records say. A doped cell is one arrangement in one shape of cell, either of which can decide the sign of a change."], "members": [{"member": "1 Mo for Ti", "note": "As the cell repeats, its added Al and Mo atoms form endless sheets of sites under 4 Å apart.", "r²SCAN+rVV10": 2.48, "PBEsol": 2.1, "LDA": 2.05, "HSE06": 3.61, "dielectric-dependent hybrid": 3.52}, {"member": "1 O vacancy", "note": "Its own record lists a doubt.", "r²SCAN+rVV10": 2.75, "PBEsol": 2.33, "LDA": 2.31, "HSE06": 3.92, "dielectric-dependent hybrid": 3.9}], "agreement": {"margin": 0.02, "all methods": {"on_each_member's_sign": {"agree": 2, "disagree": 0}, "on_each_pair's_order": {"agree": 1, "disagree": 0}}, "PBEsol against r²SCAN+rVV10": {"on_each_member's_sign": {"agree": 2, "disagree": 0}, "on_each_pair's_order": {"agree": 1, "disagree": 0}, "mean_difference": -0.4, "mean_absolute_difference_as_percent_of_the_mean_size": 15.3, "mean_absolute_difference_in_changes_between_members_as_percent_of_their_mean_size": 14.8}, "LDA against r²SCAN+rVV10": {"on_each_member's_sign": {"agree": 2, "disagree": 0}, "on_each_pair's_order": {"agree": 1, "disagree": 0}, "mean_difference": -0.435, "mean_absolute_difference_as_percent_of_the_mean_size": 16.6, "mean_absolute_difference_in_changes_between_members_as_percent_of_their_mean_size": 3.7}, "HSE06 against r²SCAN+rVV10": {"on_each_member's_sign": {"agree": 2, "disagree": 0}, "on_each_pair's_order": {"agree": 1, "disagree": 0}, "mean_difference": 1.15, "mean_absolute_difference_as_percent_of_the_mean_size": 44.0, "mean_absolute_difference_in_changes_between_members_as_percent_of_their_mean_size": 14.8}, "dielectric-dependent hybrid against r²SCAN+rVV10": {"on_each_member's_sign": {"agree": 2, "disagree": 0}, "on_each_pair's_order": {"agree": 1, "disagree": 0}, "mean_difference": 1.09, "mean_absolute_difference_as_percent_of_the_mean_size": 41.9, "mean_absolute_difference_in_changes_between_members_as_percent_of_their_mean_size": 40.7}}}]}